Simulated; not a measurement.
{"formula": "V2Rh3", "space_group": "Immm", "property": "phonon-limited electrical resistivity", "method": {"name": "An attempt at harmonic phonons and their coupling to the electrons by linear response in r²SCAN, without spin–orbit coupling", "program": "dft", "known_error": "In our tests, several metals that have been made had an imaginary phonon in PBEsol, and of the 48 that didn't, three had one in r²SCAN."}, "structure": {"cell": {"a": 2.728, "b": 3.556, "c": 13.955}, "sites": [["V", "4i", 0, 0, 0.3945], ["Rh", "2a", 0, 0, 0], ["Rh", "4i", 0, 0, 0.1932]], "relaxed_in": "r²SCAN", "starting_structure": "a calculated one from the Alexandria database"}, "values": {"resistivity_300K_microohm_cm": null}, "ground_state": {"method": "r²SCAN", "program": "dft", "energy_above_hull_meV_per_atom": 52, "magnetic_order": "none"}, "notes_on_the_results": {"notes": ["No value is given. In r²SCAN it has an imaginary harmonic phonon, of 8.6i meV at q = (0.2, 0.4, 1) in the reciprocal axes of the cell that is given. The crystal may distort, or be held by its atoms' own motion, or the functional may be wrong. In that phonon, V has 63% of the atoms' mean square displacement and Rh 37%. That displacement is 47% along a, 39% along b and 14% along c. Of the mean square motion between V and its nearest neighbours (V and Rh), 24% is along the bonds and the rest across them."]}, "run_times": {"this_property": ["r²SCAN single point, 2 runs (5 atoms): 7 s (200 k-points) and 15 s (1,296 k-points) on 4 vCPUs (Intel Xeon).", "r²SCAN relaxation (5 atoms, 560 k-points, 2 steps): 12 s on 4 vCPUs (Intel Xeon).", "r²SCAN DFPT electron–phonon coupling with its ground state, Boltzmann resistivity and Eliashberg equations, stopped early after an imaginary phonon (5 atoms, 675 k-points, 25-point q-mesh): 2.2 min on 60 vCPUs (Intel Xeon).", "Together these used 2.2 vCPU-hours."]}}